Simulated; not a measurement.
{"formula": "NbCu2Zn", "space_group": "P4/mmm", "property": "relaxed structure and formation energy", "method": {"name": "r²SCAN", "program": "dft", "known_error": "On alloys and other crystals with few anions or none in our tests, it missed measured formation enthalpies by 0.05 eV per atom and volumes by 1.5% on average. Its competing phases and elements may have used any of our builds. Put on one zero, their energies agreed within 0.13 meV per atom in nine of ten, but about one magnetic run in fifty ended in another state."}, "notes": ["The hull is built from a list of measured and predicted phases of these elements, in the same method. Most of those were relaxed by a learned potential and then loosely by DFT, which in a few left the potential's cell as it was.", "In our tests the cohesive energies of 22 transition metals missed by 0.4 eV per atom on average, and a compound carries its elements' errors in proportion.", "The states at the Fermi level are averaged over about 0.1 eV.", "The formation energy is relative to bcc Nb, fcc Cu and hcp Zn.", "Our list of phases has no other structure of this formula, so none was compared."], "structure": {"cell": {"a": 2.737, "c": 7.27}, "sites": [["Nb", "1a", 0, 0, 0], ["Cu", "2h", 0.5, 0.5, 0.2731], ["Zn", "1b", 0, 0, 0.5]], "relaxed_in": "r²SCAN", "before_relaxation": {"source": "a calculated one from the Alexandria database", "space_group": "P4/mmm", "cell": {"a": 2.757, "c": 7.426}, "sites": [["Nb", "1a", 0, 0, 0], ["Cu", "2h", 0.5, 0.5, 0.2697], ["Zn", "1b", 0, 0, 0.5]]}}, "values": {"formation_energy_eV_per_atom": -0.028, "energy_above_hull_meV_per_atom": 69, "cohesive_energy_eV_per_atom": 3.95, "band_gap_eV": 0.0, "states_at_fermi_level_per_eV_per_atom": 0.6, "unenhanced_sommerfeld_coefficient_mJ_per_K2_per_mol_of_atoms": 1.42, "density_g_per_cm3": 8.7, "volume_Å3_per_atom": 13.61, "magnetic_order": "none", "dimensions_of_bonding": 3, "is_polar": false, "nearest_neighbours_Å": {"Cu–Zn": 2.54, "Nb–Nb": 2.74}, "neighbours": {"Nb": "4 Nb at 2.74 Å and 8 Cu at 2.77 Å [cuboctahedron]", "Cu": "4 Zn at 2.54 Å, 4 Cu at 2.74 Å and 4 Nb at 2.77 Å [cuboctahedron]", "Zn": "8 Cu at 2.54 Å and 4 Zn at 2.74 Å [cuboctahedron]"}, "shortest_distances_of_other_pairs_Å": {"Nb–Zn": 3.64}, "lowest_mixture_of_other_formulas": [{"formula": "Nb6Zn7", "space_group": "R-3m", "share_of_atoms": 0.464, "formation_energy_eV_per_atom": -0.204, "structure_is_from": "the Materials Project"}, {"formula": "Cu", "share_of_atoms": 0.429}, {"formula": "NbCu2", "space_group": "P6/mmm", "share_of_atoms": 0.107, "formation_energy_eV_per_atom": -0.02, "structure_is_by_analogy": true}], "energy_above_that_mixture_meV_per_atom": 69}, "notes_on_the_results": {"notes": ["DFT reaches this structure both by itself and after a learned potential has taken the relaxation's first steps. No distortion of lower symmetry was looked for, except any that an order of spins or orbitals brings, so the crystal may be unstable against one.", "No lower state came from starting with parallel or opposed spins."]}, "run_times": {"relaxation_and_ground_state": ["The learned potential PET-MAD, first guess at the structure, which DFT may not use (4 atoms): 17 s on 4 vCPUs (AMD EPYC).", "r²SCAN single point, 12 runs: from 4 s (4 atoms, 588 k-points, light settings) to 21 s (8 atoms, 400 k-points, spin-polarised, light settings) on 4 vCPUs (AMD EPYC), summing to 2.0 min.", "r²SCAN relaxation, 2 runs (4 atoms): 11 s (256 k-points, 5 steps) and 16 s (726 k-points, 7 steps) on 4 vCPUs (AMD EPYC).", "r²SCAN relaxation (4 atoms, 3,888 k-points, 6 steps): 9 s on 16 vCPUs (AMD EPYC).", "r²SCAN single point with band energies (4 atoms, 784 k-points, bands at 355 k-points): 13 s on 4 vCPUs (AMD EPYC).", "Together these used 14 vCPU-minutes."]}}